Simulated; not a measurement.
{"formula": "NiRe2O8", "space_group": "C2/m", "property": "refractive index and optical absorption", "method": {"name": "r²SCAN+U+rVV10 by independent particles, moved to HSE06's gap, without excitons, local fields, phonons or spin–orbit coupling", "program": "dft", "known_error": "We have no test on magnets, and in our tests on 54 other crystals with direct gaps over 1.2 eV, it missed the refractive index measured below the gap by 3% on average."}, "notes": ["In a magnet one shift for all transitions is crude, and those within an ion's own shell, which colour many such crystals, are missing. Local fields would lower the index and the absorption most for light polarised perpendicular to its layers. In our tests on four layered semiconductors, that index less the one within the layers was 0.2 to 0.6 too high, so a large birefringence may be half the real one, and a small one many times too small or of the wrong sign. If p, d or f levels of Re form a band edge, spin–orbit coupling mixes them, which can brighten a weak or forbidden transition, though not one that parity forbids, and can shrink the spread between polarisations.", "The onsets share the error of HSE06's gap. In our tests on 44 magnetic insulators of 3d metals, HSE06 missed the measured gap, mostly an edge of absorption, by 0.7 eV on average, and was usually too wide.", "Coordinates of k are in the reciprocal axes of the conventional cell.", "The remaining notes are on the crystal's structure and ground state.", "In our tests on oxides of divalent Mn or Ni, the gap in r²SCAN with a U was mostly too narrow, by up to 1.8 eV.", "r²SCAN+U+rVV10 can choose the wrong magnetic order, or give one to a crystal that really has none."], "caution": "The crystal's structure or ground state is in some doubt; see the notes after the results.", "values": {"refractive_index_at_long_wavelengths": 2.04, "electronic_permittivity": 4.18, "refractive_index_at_589_nm": 2.1, "refractive_index_at_589_nm_by_polarisation": {"at 42° from c": 2.09, "along b": 2.11, "at 43° from a": 2.11}, "birefringence_at_long_wavelengths": 0.021, "birefringence_at_589_nm": 0.025, "abbe_number": 25, "onset_of_direct_absorption_at_1_per_μm_eV": 4.97, "onset_above_band_gap_eV": 0.28, "onset_of_direct_absorption_at_10_per_μm_eV": 5.2, "direct_absorption_at_589_nm_per_μm": 0, "efficiency_of_an_ideal_solar_cell_0.5_μm_thick_by_direct_absorption_percent": 0.0}, "structure": {"cell": {"a": 9.624, "b": 5.747, "c": 5.658, "beta": 91.65}, "sites": [["Ni", "2a", 0, 0, 0], ["Re", "4i", 0.3277, 0, 0.294], ["O", "4i", 0.1483, 0, 0.2579], ["O", "4i", 0.3623, 0, 0.5924], ["O", "8j", 0.1069, 0.2506, 0.8335]], "relaxed_in": "r²SCAN+U+rVV10 (U = 2.4 eV on Ni)", "starting_structure": "a calculated one from the Materials Project"}, "ground_state": {"method": "r²SCAN+U+rVV10", "program": "dft", "energy_above_hull_meV_per_atom": 0, "magnetic_order": "ferromagnetic", "kind_of_order_is_decided_in_this_method": false}, "notes_on_the_results": {"notes": ["Every transition is moved up by 0.90 eV, which makes the least direct gap 4.84 eV, as in HSE06. The band gap in HSE06 is 4.69 eV, and without phonons nothing is absorbed between the two.", "The transition across r²SCAN+U+rVV10's least direct gap, at a point near k = (0.84, 0, 0.28), is forbidden or nearly so: its Kane energy 2|p|²/m is under 0.01 eV. The first transition at that point whose mean Kane energy is 1 eV or more lies 0.70 eV higher.", "Some polarisation reaches 1 per μm at 4.96 eV, and at 5.05 eV all of them do, a spread of 0.10 eV. The first polarisation lies along b and the last at 38° from c, 90° apart.", "Up to 12 eV, the mean ε₂, smoothed, has peaks of 8.2 at 5.7 eV, 5.0 at 8.3 eV and 3.7 at 11.1 eV.", "The remaining notes are on the crystal's structure and ground state.", "The crystal's relaxation began in space group P-3 with 11 atoms in the primitive cell, and didn't keep that symmetry.", "The magnetic order is undecided, since an order that lay near or below parallel spins in rougher runs has no final run on this structure."]}, "run_times": {"this_property": ["HSE06 single point with band energies (11 atoms, 48 k-points, bands at 7 k-points, spin-polarised): 27 s on 16 vCPUs (AMD EPYC).", "r²SCAN+U+rVV10 single point with independent-particle optics, 2 runs (11 atoms, 280 k-points, spin-polarised): 42 s (1 k-point for the optics, 35 empty bands) and 5.6 min (49 empty bands) on 16 vCPUs (AMD EPYC).", "Together these used 1.8 vCPU-hours."]}}